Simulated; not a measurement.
{"formula": "SmCrS3", "space_group": "Pnma", "property": "magnetic ordering temperature, exchange couplings and magnons", "method": {"name": "r²SCAN fit to collinear orders' energies, with a classical Monte Carlo", "program": "Our DFT code and UppASD 6.0.2", "known_error": "On insulators in our tests, it came within a quarter of the measured ordering temperature for 8 of 17, and was mostly too high."}, "notes": ["The couplings are from the energies of collinear orders, with the relaxed crystal held. 19 runs were made, in cells of up to 60 atoms. The k-meshes have 60 to 180 points.", "The magnons are from linear spin-wave theory without anisotropy.", "The Curie–Weiss temperature is much rougher than an ordering temperature, and can have the wrong sign where couplings compete.", "A coupling's neighbours are the number of such pairs that an atom of its first site has, on average.", "With the same couplings, quantum spins S would have mean-field and Curie–Weiss temperatures (S + 1)/S times as large as these classical ones.", "For Cr, Mn, Fe and Ni, r²SCAN's couplings are about 1.2 to 2.2 times too strong (judging by Alaei et al., arXiv:2504.15764). Classical spins order too low, which partly hides that in the temperature.", "The remaining notes are on the crystal's structure and ground state.", "The measured crystal that matches it was made under high pressure, and may be only metastable at normal pressure.", "Sm is calculated as trivalent, with its 4f electrons held in the core, so their moment and levels are left out. Its PAW file is pslibrary's, regenerated with an added f projector that was set by agreement with VASP.", "Sm's empty 4f level may really lie below the conduction band, and narrow the gap.", "r²SCAN can choose the wrong magnetic order, or give one to a crystal that really has none."], "caution": "The crystal's structure or ground state is in some doubt; see the notes after the results.", "values": {"neel_temperature_without_4f_moments_K": 129, "mean_field_temperature_without_4f_moments_K": 251, "curie_weiss_temperature_without_4f_moments_K": -60, "model_keeps_the_order": true, "magnon_bandwidth_meV": 61, "fastest_magnon_speed_km_per_s": 12, "slowest_magnon_speed_km_per_s": 7.5, "mean_spins_with_what_they_induce_μB": {"Cr": 3.0}, "chief_couplings": [{"pair": "Cr–Cr", "distance_Å": 3.31, "neighbours": 2, "spins": "opposed", "J_meV": -18.1}, {"pair": "Cr–Cr", "distance_Å": 3.75, "neighbours": 2, "spins": "parallel", "J_meV": 11.8}, {"pair": "Cr–Cr", "distance_Å": 5.77, "neighbours": 2, "spins": "opposed", "J_meV": -0.35}, {"pair": "Cr–Cr", "distance_Å": 6.45, "neighbours": 2, "spins": "opposed", "J_meV": -0.31}, {"pair": "Cr–Cr", "distance_Å": 6.94, "neighbours": 4, "spins": "parallel", "J_meV": 1.0}, {"pair": "Cr–Cr", "distance_Å": 7.46, "neighbours": 4, "spins": "opposed", "J_meV": -0.7}, {"pair": "Cr–Cr", "distance_Å": 7.5, "neighbours": 2, "spins": "parallel", "J_meV": -1.3}]}, "structure": {"cell": {"a": 7.668, "b": 3.749, "c": 13.037}, "sites": [["Sm", "4c", 0.0908, 0.25, 0.1712], ["Cr", "4c", 0.345, 0.25, 0.949], ["S", "4c", 0.1943, 0.25, 0.7894], ["S", "4c", 0.3394, 0.25, 0.5058], ["S", "4c", 0.4833, 0.25, 0.1113]], "relaxed_in": "r²SCAN", "starting_structure": "a measured one from the Crystallography Open Database"}, "ground_state": {"method": "r²SCAN", "program": "our DFT code", "energy_above_hull_meV_per_atom": 0, "magnetic_order_without_4f_moments": "antiferromagnetic"}, "notes_on_the_results": {"notes": ["They are fitted to E = −Σ J e·e over pairs of unit vectors, so a positive J favours parallel spins. There are 8 couplings, out to 7.5 Å, which take in those of longer bonds. Of the couplings, 1 is too small to tell from none, and taken as none. The fit misses the energies by 0.24 meV per spin, where those energies span 47 meV per spin. The 4f spins of Sm are left out, since those electrons are held in the core. So these results are for the other spins alone. In the real crystal the 4f spins couple to those, which can change the order, its temperature and its magnons, most where the other spins' own couplings are weak.", "All of one atom's couplings add up to: Cr +64.9 meV. In such a sum each counts as positive where it favours this order. In the model, parallel spins lie 40 meV per spin above this order, with the structure held.", "In the model this order is stable against every small turn, so no spiral, canting or other order lies lower.", "The remaining notes are on the crystal's structure and ground state.", "Against the structure on which the magnetic orders were first compared, the lowest one's relaxation strains the crystal by up to 1.6% and shifts atoms by up to 0.07 Å.", "Without a U, the gap in r²SCAN of a compound with moments on an open d shell can be several times too narrow."]}, "run_times": {"this_property": ["Our DFT code, r²SCAN single point, 19 runs (spin-polarised): from 25 s (20 atoms, 180 k-points) to 15 min (60 atoms, 60 k-points) on 16 vCPUs (Intel Xeon), summing to 67 min.", "UppASD, classical Heisenberg Monte Carlo temperature scan with the model's ground state and spin waves (4 spins and 36 couplings per cell, supercells of some thousands of spins): 22 s on 16 vCPUs (Intel Xeon).", "Together these used 18 vCPU-hours."]}}